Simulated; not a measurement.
{"case": "Sb in place of Ge at the interface of Al(001) on Ge(001)", "method": "The results below are calculated by density functional theory, and not measured. Each follows the name of its functional. The learned potential PET-MAD relaxed 140 starting structures. From its lowest and displacements of the best, r²SCAN in our DFT code (PAW, 500 eV, Gaussian smearing of 0.1 eV) relaxed 18 to 0.02 eV/Å on a shifted 3×3 k-mesh, and gave the listed sites' values on 5×5. The slab has a dipole correction. Its two ends are held, at the distance that PET-MAD's relaxation or else the clean cell gave, unless r²SCAN's stress across it was over 0.3 GPa and so reset that. HSE06, also in our DFT code, ran on the whole cell at r²SCAN's structures. Its value is its difference from r²SCAN on 3×3, added to r²SCAN's. Taking that on 2×2 instead moves the energies and shifts that are given by up to 0.01 eV. For 4 of HSE06's sites our DFT code warned that a state with a gap or unpaired electrons might lie lower, which wasn't pursued. Band edges are the bulk crystal's in the same functional, placed in the cell by the potential at its atoms. For the lower density, only each region's lowest site, and any undistorted rival of a distorted one, were relaxed again by r²SCAN in a wider cell, with spin where they had it and values on 3×3. The meshes leave a change of under about 0.03 eV between the densities unresolved. A site has spin only where a moment is given. Nothing has spin–orbit coupling.", "check_against_measurements": "This method failed its check against measurements: r²SCAN missed 14 segregation and partition energies at silicides and germanides by 0.46 eV (root mean square), against 0.28 eV for guessing zero, though nearly all of those rest on one study each and about half weren't at equilibrium. Its shifts at the lowest site missed 22 measured changes in the effective barrier, mostly at unknown densities of dopant, by 0.26 eV, against 0.29 eV for guessing no change, and had the right sign for only 11 of the 15 that were 0.1 eV or more. No measurement tested the segregation energy from the semiconductor's interior, which site is lowest, the barriers themselves, or any value in HSE06 or at the lower density.", "numerical_checks": "In 24 cases at contacts, r²SCAN single points in VASP came within 0.08 eV of our DFT code's for one segregation energy each and any shift, and a finer k-mesh moved those by up to 0.04 eV. A longer search found no lower site for that energy but for a form of Se in Si that only a dense sheet can take. A slab thinner by a fifth moved four dopants' energies at one contact by up to 0.07 eV from the semiconductor's interior and 0.13 eV from the metal's.", "limits": "This is one ordered interface at 0 K, with one dopant atom in each cell. It has no steps, dislocations, vacancies, clusters or second phases, which can dominate a real sample, and nothing tests whether so much of the dopant would dissolve.", "interface": "Calculated figures here are r²SCAN's, unless another method is named. Al (fcc, space group Fm-3m, with a = 3.99 Å before straining) is laid with its (001) face on Ge(001), and its [1 0 0] direction along the semiconductor's [1 1 0]. The semiconductor has r²SCAN's own lattice, and the contact is strained to fit it, by +0.5% both along that direction and across it. This orientation was picked because it fits a small cell, and needn't be the one in which a real film grows. The Ge ends in a plane of 4 Ge. The next plane has 8 Al, and the one over it 8 Al. The bonds from the semiconductor to the contact, up to 1.2 times the sum of the covalent radii, are 16 Ge–Al of 2.63 to 2.77 Å. The slab has 28 Å of the semiconductor under 16 Å of the contact. The contact's far face is held on the strained crystal's sites, and is bare. Hydrogen closes every bond of the semiconductor's far face. The learned potential PET-MAD searched over where the contact begins and how the two lie, with single atoms of Al added or removed, and r²SCAN relaxed 9 of its lowest structures. The lowest of those was taken. Short anneals with that potential then found no lower arrangement of the same atoms. The search may have missed a lower structure, and kept only abrupt ones, so any mixing or further reaction of the two crystals is left out. The structure wasn't compared with a measured one.", "definitions": "The segregation energy is that of the cell with Sb on the lowest site found at the interface, less that with it on the lowest found in one side's interior, both in place of Ge. It is negative where the dopant prefers the interface, which reaches from about 4.1 Å under the boundary to 3.9 Å over it. The boundary is the height at which Ge, below, meets Al. The energies in sites count from that lowest site at the interface. Every cell is neutral and has one dopant, so in an interior too the dopants form a sheet. Its carriers can pass to the other side, 1 to 2 nm away, so that reference isn't a bulk crystal's at a set Fermi level. The shift is the doped cell's barrier for electrons less the clean cell's, from the electrostatic potential at the deep atoms of each side, so that it includes any band bending in the first 1 to 2 nm. The barrier for holes changes by as much the other way. A barrier lies between the Fermi level and a band edge of bulk Ge, and is negative where the Fermi level is in that band. Sb was also tried in place of Al or as an interstitial, with DFT only where the potential put that near the lowest. Sites that replace different atoms are compared at the chemical potentials that the crystals Ge and Al set.", "warnings": ["Some of these results are doubtful; see the notes after them."], "dopant_density_in_1e14_per_cm2": 1.55, "segregation_energy_eV": {"from the interior of Ge": {"r2SCAN": -0.9, "HSE06": -0.94}}, "electron_barrier_shift_eV": {"r2SCAN": -0.02, "HSE06": -0.03}, "lowest_site_at_the_interface": {"relaxed_in": "r2SCAN", "place": "the first atomic layer of Ge", "sort": "in place of Ge", "height_over_the_boundary_A": -1.0, "neighbours": "2 Ge at 2.70 Å and 4 Al at 2.79 to 2.92 Å", "replaces_atom": 80}, "barriers_eV": {"r2SCAN": {"clean": {"for electrons": 0.16, "for holes": 0.19}, "doped": {"for electrons": 0.14, "for holes": 0.21}}, "HSE06": {"clean": {"for electrons": 0.41, "for holes": 0.34}, "doped": {"for electrons": 0.38, "for holes": 0.37}}}, "at_a_lower_density_in_r2SCAN": {"dopant_density_in_1e14_per_cm2": 0.78, "segregation_energy_eV": {"from the interior of Ge": null}, "electron_barrier_shift_eV": null, "neighbours_at_the_interface": "2 Ge at 2.69 Å and 4 Al at 2.78 to 2.94 Å"}, "over_all_sorts_of_site_in_r2SCAN": {"lowest_sort": {"at the interface": "in place of Ge", "inside Ge": "in place of Ge", "inside Al": "in place of Al"}, "segregation_energy_eV": {"from the interior of Ge": -0.9, "from the interior of Al": -1.2}, "electron_barrier_shift_eV": -0.02}, "sites": [{"relaxed_in": "r2SCAN", "place": "the interior of Ge", "sort": "in place of Ge", "height_over_the_boundary_A": -15.2, "neighbours": "4 Ge at 2.64 Å", "replaces_atom": 40, "counts_as_the_interface": false, "energy_eV": {"r2SCAN": 0.9, "HSE06": 0.94}, "raises_the_upper_ends_levels_against_the_lowers_by_eV": {"r2SCAN": 0.57}}, {"relaxed_in": "r2SCAN", "place": "the sixth atomic layer of Ge", "sort": "in place of Ge", "height_over_the_boundary_A": -8.1, "neighbours": "4 Ge at 2.63 to 2.64 Å", "replaces_atom": 45, "counts_as_the_interface": false, "energy_eV": {"r2SCAN": 0.64}, "raises_the_upper_ends_levels_against_the_lowers_by_eV": {"r2SCAN": 0.49}}, {"relaxed_in": "r2SCAN", "place": "the third atomic layer of Ge", "sort": "in place of Ge", "height_over_the_boundary_A": -3.9, "neighbours": "4 Ge at 2.63 to 2.65 Å", "replaces_atom": 78, "counts_as_the_interface": true, "energy_eV": {"r2SCAN": 0.31, "HSE06": 0.29}, "electron_barrier_shift_eV": {"r2SCAN": -0.2, "HSE06": -0.25}}, {"relaxed_in": "r2SCAN", "place": "the second atomic layer of Ge", "sort": "in place of Ge", "height_over_the_boundary_A": -2.5, "neighbours": "4 Ge at 2.63 to 2.74 Å", "replaces_atom": 79, "counts_as_the_interface": true, "energy_eV": {"r2SCAN": 0.13, "HSE06": 0.13}, "electron_barrier_shift_eV": {"r2SCAN": -0.07, "HSE06": -0.09}}, {"relaxed_in": "r2SCAN", "place": "the first atomic layer of Ge", "sort": "in place of Ge", "height_over_the_boundary_A": -1.0, "neighbours": "2 Ge at 2.70 Å and 4 Al at 2.79 to 2.92 Å", "replaces_atom": 80, "counts_as_the_interface": true, "energy_eV": {"r2SCAN": 0.0, "HSE06": 0.0}, "electron_barrier_shift_eV": {"r2SCAN": -0.02, "HSE06": -0.03}}, {"relaxed_in": "r2SCAN", "place": "the interior of Al", "sort": "in place of Al", "height_over_the_boundary_A": 6.9, "neighbours": "12 Al at 2.90 to 2.93 Å", "replaces_atom": 86, "counts_as_the_interface": false, "energy_eV": {"r2SCAN": 1.2}}], "change_in_an_electrons_potential_energy": {"about": "In r²SCAN, with the dopant on that lowest site: the median over the other atoms in slices of 4 Å, against the deep atoms of Ge.", "height_over_the_boundary_A": [-29, -26, -22, -18, -13, -10, -6, -2, 2, 6, 10, 14, 17], "eV": [0.0, 0.0, 0.0, 0.0, 0.0, 0.0, -0.01, -0.02, 0.02, 0.02, 0.02, 0.01, 0.01]}, "why_null": ["For the lower density's energy from Ge and the lower density's shift: the wider cell rearranged away from the dopant."], "structures": {"about": "Cartesian positions in Å, both relaxed in r²SCAN. The doped one has the lowest site at the interface, and began from PET-MAD's relaxed structure. Atoms count from 1.", "cell": [[8.0261, 0.0, 0.0], [0.0, 8.0261, 0.0], [0.0, 0.0, 60.7106]], "boundary_z": 37.21, "held_atoms": [1, 2, 8, 9, 15, 16, 22, 23, 29, 30, 31, 32, 33, 34, 35, 36, 128, 129, 133, 134, 138, 139, 143, 144, 148, 149, 153, 154, 158, 159, 163, 164], "clean": ["Ge 4.321 4.016 8.206", "Ge 3.968 6.022 9.535", "Ge 5.979 2.009 10.953", "Ge 6.029 4.016 12.371", "Ge 0.010 0.002 13.792", "Ge 0.005 2.009 15.214", "Ge 2.012 6.021 16.637", "Ge 4.321 0.003 8.206", "Ge 3.968 2.009 9.535", "Ge 5.979 6.022 10.953", "Ge 6.029 0.002 12.371", "Ge 0.010 4.015 13.792", "Ge 0.005 6.022 15.214", "Ge 2.012 2.008 16.637", "Ge 0.307 4.016 8.206", "Ge 7.981 6.022 9.535", "Ge 1.966 2.009 10.952", "Ge 2.016 4.015 12.371", "Ge 4.023 0.002 13.792", "Ge 4.018 2.009 15.214", "Ge 6.025 6.021 16.637", "Ge 0.308 0.003 8.206", "Ge 7.981 2.009 9.535", "Ge 1.966 6.022 10.952", "Ge 2.016 0.002 12.371", "Ge 4.023 4.015 13.792", "Ge 4.018 6.022 15.214", "Ge 6.025 2.008 16.637", "H 5.827 4.016 7.945", "H 3.671 4.016 6.823", "H 5.828 0.003 7.946", "H 3.671 0.003 6.823", "H 1.815 4.016 7.948", "H 7.686 4.016 6.822", "H 7.685 0.004 6.822", "H 1.815 0.003 7.946", "Ge 2.012 0.002 18.060", "Ge 4.019 4.015 19.483", "Ge 4.019 6.021 20.907", "Ge 6.026 2.008 22.330", "Ge 6.027 4.014 23.754", "Ge 0.007 0.001 25.177", "Ge 0.008 2.007 26.601", "Ge 2.014 6.020 28.024", "Ge 2.015 0.000 29.448", "Ge 4.022 4.013 30.872", "Ge 2.012 4.015 18.060", "Ge 4.019 0.001 19.483", "Ge 4.019 2.008 20.907", "Ge 6.026 6.021 22.330", "Ge 6.027 0.001 23.754", "Ge 0.007 4.014 25.177", "Ge 0.008 6.020 26.601", "Ge 2.014 2.007 28.024", "Ge 2.015 4.013 29.448", "Ge 4.021 0.000 30.872", "Ge 6.025 0.002 18.060", "Ge 0.006 4.014 19.483", "Ge 0.006 6.021 20.907", "Ge 2.013 2.008 22.330", "Ge 2.014 4.014 23.754", "Ge 4.020 0.001 25.177", "Ge 4.021 2.007 26.601", "Ge 6.027 6.020 28.024", "Ge 6.028 0.000 29.448", "Ge 0.008 4.013 30.872", "Ge 6.025 4.015 18.060", "Ge 0.006 0.001 19.483", "Ge 0.006 2.008 20.907", "Ge 2.013 6.021 22.330", "Ge 2.014 0.001 23.754", "Ge 4.020 4.014 25.177", "Ge 4.021 6.020 26.601", "Ge 6.027 2.007 28.024", "Ge 6.028 4.013 29.447", "Ge 0.009 0.000 30.872", "Ge 4.022 6.020 32.296", "Ge 6.029 2.006 33.722", "Ge 6.030 4.013 35.158", "Ge 0.011 -0.001 36.727", "Al 4.026 6.018 38.415", "Al 6.033 8.024 42.441", "Al 4.027 8.023 44.423", "Al 6.033 6.017 40.455", "Al 4.027 6.017 42.447", "Al 2.021 6.017 44.401", "Al 0.013 4.011 40.532", "Al 2.019 4.011 38.607", "Ge 4.022 2.006 32.296", "Ge 6.029 6.019 33.721", "Ge 6.030 0.000 35.158", "Ge 0.011 4.012 36.727", "Al 4.026 2.005 38.416", "Al 6.033 4.011 42.441", "Al 4.027 4.010 44.423", "Al 6.033 2.004 40.455", "Al 4.027 2.004 42.447", "Al 2.021 2.004 44.401", "Al 0.013 8.024 40.532", "Al 2.019 8.024 38.607", "Ge 0.009 6.019 32.296", "Ge 2.016 2.006 33.721", "Ge 2.017 4.013 35.158", "Ge 4.024 8.025 36.727", "Al 0.013 6.018 38.416", "Al 2.020 8.024 42.441", "Al 0.014 8.023 44.423", "Al 2.020 6.017 40.455", "Al 0.014 6.017 42.447", "Al 6.034 6.017 44.401", "Al 4.026 4.011 40.532", "Al 6.032 4.011 38.607", "Ge 0.009 2.007 32.296", "Ge 2.016 6.019 33.722", "Ge 2.017 0.000 35.158", "Ge 4.024 4.012 36.727", "Al 0.013 2.005 38.415", "Al 2.020 4.011 42.441", "Al 0.014 4.010 44.423", "Al 2.020 2.004 40.455", "Al 0.014 2.004 42.447", "Al 6.034 2.004 44.401", "Al 4.026 8.024 40.532", "Al 6.032 8.024 38.607", "Al 6.034 8.023 46.364", "Al 4.028 8.023 48.312", "Al 2.022 8.022 50.267", "Al 0.016 8.022 52.225", "Al 6.041 8.022 54.211", "Al 4.028 6.016 46.370", "Al 2.022 6.016 48.319", "Al 0.016 6.016 50.270", "Al 6.035 6.015 52.225", "Al 4.035 6.015 54.211", "Al 6.034 4.010 46.364", "Al 4.028 4.010 48.312", "Al 2.022 4.009 50.267", "Al 0.016 4.009 52.225", "Al 6.041 4.009 54.211", "Al 4.028 2.003 46.370", "Al 2.022 2.003 48.319", "Al 0.015 2.003 50.270", "Al 6.035 2.002 52.225", "Al 4.035 2.002 54.211", "Al 2.021 8.023 46.364", "Al 0.015 8.023 48.312", "Al 6.035 8.022 50.267", "Al 4.029 8.022 52.225", "Al 2.028 8.022 54.211", "Al 0.015 6.016 46.370", "Al 6.035 6.016 48.319", "Al 4.029 6.016 50.270", "Al 2.022 6.015 52.225", "Al 0.022 6.015 54.211", "Al 2.021 4.010 46.364", "Al 0.015 4.010 48.312", "Al 6.035 4.009 50.267", "Al 4.029 4.009 52.225", "Al 2.028 4.009 54.211", "Al 0.015 2.003 46.370", "Al 6.035 2.003 48.319", "Al 4.029 2.003 50.270", "Al 2.022 2.002 52.225", "Al 0.022 2.002 54.211"], "doped": ["Ge 4.321 4.016 8.124", "Ge 3.968 6.023 9.453", "Ge 5.979 2.009 10.869", "Ge 6.029 4.016 12.285", "Ge 0.009 0.002 13.704", "Ge 0.003 2.008 15.124", "Ge 2.010 6.021 16.546", "Ge 4.321 0.003 8.124", "Ge 3.968 2.009 9.453", "Ge 5.979 6.022 10.868", "Ge 6.029 0.002 12.285", "Ge 0.009 4.015 13.704", "Ge 0.003 6.022 15.124", "Ge 2.010 2.008 16.545", "Ge 0.307 4.016 8.124", "Ge 7.981 6.022 9.452", "Ge 1.966 2.009 10.868", "Ge 2.016 4.016 12.285", "Ge 4.022 0.002 13.704", "Ge 4.016 2.008 15.125", "Ge 6.024 6.022 16.545", "Ge 0.308 0.003 8.123", "Ge 7.981 2.009 9.453", "Ge 1.966 6.022 10.868", "Ge 2.016 0.003 12.285", "Ge 4.023 4.015 13.704", "Ge 4.016 6.022 15.125", "Ge 6.023 2.008 16.545", "H 5.828 4.016 7.863", "H 3.671 4.016 6.740", "H 5.828 0.003 7.863", "H 3.672 0.003 6.740", "H 1.815 4.016 7.865", "H 7.686 4.016 6.740", "H 7.685 0.004 6.739", "H 1.815 0.003 7.864", "Ge 2.009 0.002 17.967", "Ge 4.016 4.015 19.387", "Ge 4.015 6.020 20.809", "Ge 6.021 2.009 22.232", "Ge 6.020 4.015 23.656", "Ge 0.002 0.001 25.067", "Ge 0.002 2.003 26.492", "Ge 2.004 6.026 27.918", "Ge 2.009 0.001 29.349", "Ge 4.017 4.012 30.722", "Ge 2.009 4.015 17.966", "Ge 4.016 0.002 19.389", "Ge 4.015 2.009 20.809", "Ge 6.021 6.021 22.232", "Ge 6.019 0.002 23.651", "Ge 0.001 4.015 25.077", "Ge 0.002 6.026 26.493", "Ge 2.004 2.003 27.918", "Ge 1.998 4.014 29.329", "Ge 4.015 0.000 30.774", "Ge 6.023 0.002 17.968", "Ge 0.003 4.015 19.389", "Ge 0.002 6.021 20.811", "Ge 2.010 2.009 22.232", "Ge 2.008 4.015 23.656", "Ge 4.015 0.002 25.077", "Ge 4.015 2.007 26.501", "Ge 6.026 6.026 27.918", "Ge 6.023 0.001 29.350", "Ge 0.005 4.013 30.774", "Ge 6.023 4.015 17.966", "Ge 0.003 0.002 19.389", "Ge 0.002 2.009 20.811", "Ge 2.010 6.020 22.232", "Ge 2.011 0.002 23.652", "Ge 4.015 4.015 25.080", "Ge 4.015 6.023 26.501", "Ge 6.026 2.003 27.918", "Ge 6.037 4.014 29.330", "Ge 0.003 0.001 30.776", "Ge 4.016 5.991 32.163", "Ge 6.006 2.049 33.609", "Ge 6.025 4.016 35.115", "Sb 0.003 -0.003 36.561", "Al 4.025 6.006 38.396", "Al 6.036 8.023 42.449", "Al 4.026 8.023 44.430", "Al 6.023 6.006 40.466", "Al 4.025 6.014 42.453", "Al 2.019 6.017 44.408", "Al 0.012 4.009 40.546", "Al 2.024 4.011 38.596", "Ge 4.017 2.034 32.166", "Ge 6.005 5.982 33.607", "Ge 5.854 0.001 34.965", "Ge 0.007 4.007 36.714", "Al 4.025 2.015 38.396", "Al 6.030 4.010 42.457", "Al 4.027 4.010 44.434", "Al 6.023 2.015 40.466", "Al 4.025 2.006 42.454", "Al 2.019 2.002 44.408", "Al 0.010 8.023 40.521", "Al 2.048 8.024 38.649", "Ge 0.004 6.021 32.202", "Ge 2.028 2.048 33.610", "Ge 2.016 4.015 35.118", "Ge 4.016 8.023 36.719", "Al 0.014 5.979 38.459", "Al 2.014 8.024 42.449", "Al 0.013 8.023 44.429", "Al 2.026 6.005 40.467", "Al 0.012 6.019 42.447", "Al 6.034 6.017 44.407", "Al 4.025 4.010 40.528", "Al 6.027 4.011 38.598", "Ge 0.004 2.007 32.203", "Ge 2.028 5.981 33.609", "Ge 2.178 0.001 34.967", "Ge 4.023 4.011 36.698", "Al 0.013 2.039 38.460", "Al 2.021 4.010 42.458", "Al 0.014 4.010 44.432", "Al 2.027 2.015 40.467", "Al 0.012 2.001 42.447", "Al 6.033 2.003 44.408", "Al 4.023 8.023 40.548", "Al 5.997 8.022 38.649", "Al 6.033 8.022 46.371", "Al 4.028 8.022 48.318", "Al 2.022 8.022 50.271", "Al 0.016 8.022 52.225", "Al 6.041 8.022 54.211", "Al 4.027 6.019 46.375", "Al 2.022 6.016 48.325", "Al 0.015 6.016 50.271", "Al 6.036 6.015 52.225", "Al 4.035 6.015 54.211", "Al 6.035 4.010 46.371", "Al 4.028 4.010 48.317", "Al 2.023 4.009 50.272", "Al 0.016 4.009 52.225", "Al 6.041 4.009 54.211", "Al 4.027 2.000 46.375", "Al 2.022 2.003 48.325", "Al 0.015 2.002 50.271", "Al 6.036 2.002 52.225", "Al 4.035 2.002 54.211", "Al 2.021 8.023 46.371", "Al 0.015 8.023 48.317", "Al 6.035 8.022 50.271", "Al 4.029 8.022 52.225", "Al 2.028 8.022 54.211", "Al 0.014 6.015 46.375", "Al 6.034 6.016 48.325", "Al 4.028 6.016 50.271", "Al 2.022 6.015 52.225", "Al 0.022 6.015 54.211", "Al 2.019 4.010 46.371", "Al 0.015 4.009 48.321", "Al 6.034 4.009 50.272", "Al 4.029 4.009 52.225", "Al 2.028 4.009 54.211", "Al 0.014 2.005 46.374", "Al 6.034 2.003 48.324", "Al 4.028 2.003 50.271", "Al 2.022 2.002 52.225", "Al 0.022 2.002 54.211"]}, "notes_on_the_results": {"warnings": ["On some of the other sites r²SCAN's Fermi level reaches a band edge, which limits their shifts.", "In r²SCAN a site about halfway to the interior of Ge differs from the like site there by −0.26 eV, so that reference depends on its depth or its neighbours."]}, "run_times": ["r²SCAN relaxation in our DFT code, 20 runs (164 atoms): 210 to 555 s each on 16 vCPUs (AMD EPYC).", "search of the dopant's sites with the learned potential PET-MAD (164 atoms): 374 s on 16 vCPUs (AMD EPYC).", "r²SCAN single point in our DFT code, 23 runs (1 to 164 atoms): 5 to 497 s each on 16 vCPUs (AMD EPYC).", "HSE06 single point in our DFT code, 5 runs (164 atoms): 262 to 458 s each on 60 vCPUs (AMD EPYC, Intel Xeon).", "HSE06 single point in our DFT code, 5 runs (164 atoms): 146 to 174 s each on 32 vCPUs (AMD EPYC).", "r²SCAN relaxation in our DFT code, 6 runs (328 atoms): 268 to 768 s each on 32 vCPUs (AMD EPYC).", "r²SCAN single point in our DFT code, 3 runs (328 atoms): 477 to 567 s each on 32 vCPUs (AMD EPYC).", "r²SCAN band edges of a bulk crystal in our DFT code, 2 runs (2 atoms): 6 to 7 s each on 16 vCPUs (AMD EPYC).", "HSE06 band edges of a bulk crystal in our DFT code (2 atoms): 9 s on 16 vCPUs (AMD EPYC)."]}